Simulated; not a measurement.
{"formula": "TlCr5Se8", "space_group": "C2/m", "property": "relaxed structure and ground state", "method": {"name": "r²SCAN", "program": "dft", "spin_orbit_shift_from": {"band gap": "r²SCAN+SOC", "formation energy": "r²SCAN+SOC"}, "in_general": "The crystal is relaxed with density functional theory in a plane-wave PAW code, using r²SCAN, a meta-GGA functional, with spin. DFT starts from a learned potential's guess (PET-MAD or PET-OMat) where that lies near the starting structure, and from the starting structure too where the guess goes far. A few collinear magnetic orders are tried wherever a moment survives, and the relaxation keeps the starting symmetry unless such an order lowers it. All this is at 0 K, for perfectly ordered crystals, without zero-point energy, spin–orbit coupling, a Hubbard U or long-range dispersion forces."}, "structure": {"cell": {"a": 18.949, "b": 3.665, "c": 9.089, "beta": 105.32}, "sites": [["Tl", "2a", 0, 0, 0], ["Cr", "2d", 0, 0.5, 0.5], ["Cr", "4i", 0.1578, 0, 0.4743], ["Cr", "4i", 0.2044, 0, 0.8343], ["Se", "4i", 0.0761, 0, 0.6515], ["Se", "4i", 0.2619, 0, 0.3441], ["Se", "4i", 0.3299, 0, 0.0109], ["Se", "4i", 0.4164, 0, 0.6775]], "relaxed_in": "r²SCAN", "starting_structure": "a measured one from the Crystallography Open Database", "before_relaxation": {"space_group": "C2/m", "cell": {"a": 18.699, "b": 3.594, "c": 8.942, "beta": 104.7}, "sites": [["Tl", "2a", 0, 0, 0], ["Cr", "2d", 0, 0.5, 0.5], ["Cr", "4i", 0.1571, 0, 0.4819], ["Cr", "4i", 0.2046, 0, 0.8336], ["Se", "4i", 0.0738, 0, 0.6613], ["Se", "4i", 0.2604, 0, 0.3425], ["Se", "4i", 0.3319, 0, 0.007], ["Se", "4i", 0.415, 0, 0.6789]]}}, "values": {"volume_Å3_per_atom": 21.74, "density_g_per_cm3": 5.98, "formation_energy_eV_per_atom": -0.825, "cohesive_energy_eV_per_atom": 3.66, "band_gap_eV": 0.42, "least_direct_gap_eV": 0.65, "formation_energy_with_spin_orbit_eV_per_atom": -0.812, "band_gap_with_spin_orbit_eV": 0.36, "magnetic_order": "ferromagnetic", "net_spin_moment_μB_per_formula_unit": 15.0, "largest_atomic_spin_moment_μB": 2.94}, "measured": ["Measured at an unlisted temperature: a = 18.699 Å, b = 3.594 Å, c = 8.942 Å and β = 104.70° (Klepp and Boller, Journal of Solid State Chemistry 48, 388, 1983; COD 1536714). The relaxed volume is 4.7% larger. In the measured cell, the relaxed fractional coordinates put every atom within 0.11 Å of its measured place."], "notes_on_the_results": {"notes": ["Relaxed TlCr₅Se₈: space group C2/m, 14 atoms in the primitive cell, 21.74 Å³ per atom, 5.98 g/cm³", "Neighbours: Tl has 10 Se (4 at 3.47, 4 at 3.73 and 2 at 3.81 Å) and 2 Tl at 3.67 Å. Cr1 has 6 Se (4 at 2.51 and 2 at 2.54 Å) [CrSe₆ octahedron, angles 86 to 94°]. Cr2 and Cr3 have 6 Se at 2.49 to 2.66 Å [CrSe₆ octahedron, angles 84 to 98°]. Se1 has 4 Cr (3 at 2.51 and 1 at 2.56 Å) and 1 Tl at 3.81 Å. Se2 has 5 Cr (1 at 2.55, 2 at 2.63 and 2 at 2.66 Å). Se3 and Se4 have 3 Cr at 2.49 to 2.54 Å and 2 Tl at 3.47 to 3.73 Å. The shortest Cr–Cr distance is 3.16 Å.", "Formation energy: −0.825 eV per atom, from hcp Tl (space group P6_3/mmc), antiferromagnetic bcc Cr (space group Im-3m) and trigonal Se (space group P3_121).", "Magnetism: ferromagnetic, with a net moment of 15.00 μB per formula unit (μ₀M = 0.574 T). The moments within atomic spheres, whose radii are about 0.4 of each atom's shortest bond and so grow with it, are Cr1 2.89, Cr2 2.94, Cr3 2.94, Se1 −0.11, Se2 −0.09, Se3 −0.15, Se4 −0.12 μB.", "This is the lowest state found from 28 collinear starts. On the structure relaxed from parallel spins, rougher runs with fewer k-points give the states these energies in meV per Cr, by the share of pairs that are opposed: parallel, 0; all of Cr2–Cr3 at 3.16 Å, none of Cr3–Cr3 at 3.56 Å, none of Cr1–Cr2 at 3.57 Å, all of Cr2–Cr2 at 3.86 Å, all of Cr1–Cr3 at 4.62 Å and all of Cr2–Cr3 at 4.84 Å, +7.6; none of Cr2–Cr3 at 3.16 Å, none of Cr3–Cr3 at 3.56 Å, none of Cr1–Cr2 at 3.57 Å, all of Cr2–Cr2 at 3.86 Å, none of Cr1–Cr3 at 4.62 Å and none of Cr2–Cr3 at 4.84 Å, +9.9. With each relaxed and with the full k-points, the best other state lies 3.5 meV per Cr higher. The gap depends on that small lead: on the k-points of the final runs in r²SCAN, the opposed order at +3.5 meV per Cr has a gap about 0.4 eV wider than this one's. The list leaves out further states, from +12.2 up.", "Band gap (r²SCAN): 0.42 eV, indirect, from the zone-boundary point k = (1, 0, −0.5) to a point near k = (1, 0.47, −0.5). Both edges belong to the majority spin. The least direct gap within one spin is 0.65 eV, at a point near k = (0, 0.16, 0). Here k is in the reciprocal axes of the conventional cell.", "Band gap in r²SCAN, with spin–orbit coupling: 0.36 eV, against 0.42 eV without it.", "Spin moments in μB with the coupling (and without it, on the same k-mesh), started from the ground state's own along c: Cr 2.93 (2.93), net 15.00 (15.00) per formula unit. Orbital moments aren't counted.", "In r²SCAN the coupling raises the formation energy by 0.013 eV per atom, to −0.812."]}, "run_times": {"this_calculation": ["r²SCAN single point, 9 runs (14 atoms): from 11 s (60 k-points, light settings) to 43 s (60 k-points, spin-polarised, light settings) on 4 vCPUs, summing to 4.0 min.", "r²SCAN single point, 25 runs (spin-polarised): from 7 s (14 atoms, 80 k-points, light settings) to 1.7 min (56 atoms, 36 k-points, light settings) on 16 vCPUs, summing to 9.5 min.", "r²SCAN relaxation, 5 runs (spin-polarised): from 16 s (14 atoms, 144 k-points, 2 steps) to 33 s (28 atoms, 45 k-points, 6 steps) on 16 vCPUs (AMD EPYC), summing to 1.9 min.", "r²SCAN single point with band energies, 3 runs (14 atoms, 150 k-points, spin-polarised): from 19 s (bands at 15 k-points) to 45 s (bands at 69 k-points) on 16 vCPUs, summing to 1.7 min.", "r²SCAN+SOC single point with band energies (14 atoms, 60 k-points, bands at 16 k-points): 1.8 min on 16 vCPUs (AMD EPYC).", "Together these used 4.3 vCPU-hours."]}}